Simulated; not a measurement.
{"formula": "CsTlRe2O8", "space_group": "P-3m1", "property": "relaxed structure and formation energy", "method": {"name": "r²SCAN+rVV10", "program": "our DFT code"}, "notes": ["A learned potential took the relaxation's first steps, and DFT finished it. No distortion of lower symmetry was looked for, except any that an order of spins or orbitals brings, so the crystal may be unstable against one.", "The values with spin–orbit coupling rest on a further run, with no atom moved. All the others leave it out. In our tests on six compounds, our DFT code and VASP differed by 0.01 eV per atom on average in the coupling's effect on the formation energy.", "The hull is built from a list of measured and predicted phases of these elements, in the same method. Most of those were relaxed by a learned potential and then loosely by DFT, which in a few left the potential's cell as it was.", "In our tests the cohesive energies of 22 transition metals missed by 0.4 eV per atom on average, and a compound carries its elements' errors in proportion.", "Without spin–orbit coupling, which lowers free atoms of Tl, Pb, Bi and Po, the cohesive energy is too high.", "A label such as O1 counts that element's sites, in the structure's order.", "The formation energy is relative to bcc Cs, hcp Tl, hcp Re and O₂ molecules.", "Our list of phases has no other structure of this formula, so none was compared.", "The gap in r²SCAN+rVV10 is typically 20 to 30% too narrow, by our tests."], "structure": {"cell": {"a": 6.165, "c": 8.836}, "sites": [["Cs", "1a", 0, 0, 0], ["Tl", "1b", 0, 0, 0.5], ["Re", "2d", "1/3", "2/3", 0.2079], ["O", "2d", "1/3", "2/3", 0.0124], ["O", "6i", 0.1803, 0.8197, 0.2723]], "relaxed_in": "r²SCAN+rVV10", "before_relaxation": {"source": "a calculated one from the Alexandria database", "space_group": "P-3m1", "cell": {"a": 6.405, "c": 9.025}, "sites": [["Cs", "1a", 0, 0, 0], ["Tl", "1b", 0, 0, 0.5], ["Re", "2d", "1/3", "2/3", 0.2147], ["O", "2d", "1/3", "2/3", 0.0206], ["O", "6i", 0.1835, 0.8165, 0.2778]]}}, "values": {"formation_energy_eV_per_atom": -1.791, "energy_above_hull_meV_per_atom": 71, "cohesive_energy_eV_per_atom": 5.28, "band_gap_eV": 4.03, "gap_is_direct": false, "least_direct_gap_eV": 4.12, "density_g_per_cm3": 4.78, "volume_Å3_per_atom": 24.24, "magnetic_order": "none", "formation_energy_with_spin_orbit_eV_per_atom": -1.763, "band_gap_with_spin_orbit_eV": 3.94, "least_direct_gap_with_spin_orbit_eV": 3.95, "dimensions_of_bonding": 3, "is_polar": false, "nearest_neighbours_Å": {"Re–O": 1.73, "Tl–O": 2.78, "Cs–O": 3.08}, "neighbours": {"Cs": "12 O (6 at 3.08 and 6 at 3.56 Å)", "Tl": "6 O at 2.78 Å", "Re": "4 O at 1.73 Å [ReO₄ tetrahedron]", "O1": "1 Re at 1.73 Å and 3 Cs at 3.56 Å", "O2": "1 Re at 1.73 Å, 1 Tl at 2.78 Å and 1 Cs at 3.08 Å"}, "lowest_mixture_of_other_formulas": [{"formula": "CsReO4", "space_group": "Pnma", "share_of_atoms": 0.5, "formation_energy_eV_per_atom": -2.069, "structure_is_from": "the Materials Project"}, {"formula": "TlReO4", "space_group": "P2_1/c", "share_of_atoms": 0.5, "formation_energy_eV_per_atom": -1.656, "structure_is_from": "the Materials Project"}], "energy_above_that_mixture_meV_per_atom": 71}, "notes_on_the_results": {"notes": ["Through its 6 O, Tl shares corners with 6 Re. Through its 4 O, Re shares corners with 3 Tl. That count leaves out Cs.", "No moments survive from a start with parallel spins.", "The band gap is indirect, from H to L. The least direct gap lies at L."], "on_the_method": {"known_error": "On compounds with a large volume per atom in our tests, it missed measured formation enthalpies by 0.06 eV per atom and volumes by 1.7% on average. Its competing phases and elements may have used any of our builds. Put on one zero, their energies agreed within 0.13 meV per atom in nine of ten, but about one magnetic run in fifty ended in another state."}}, "run_times": {"relaxation_and_ground_state": ["The learned potential PET-MAD, first guess at the structure, which DFT may not use (12 atoms): 20 s on 4 vCPUs (AMD EPYC).", "Our DFT code, r²SCAN+rVV10 single point, 2 runs (12 atoms, 36 k-points): 9 s and 12 s (spin-polarised) on 4 vCPUs (Intel Xeon).", "Our DFT code, r²SCAN+rVV10 relaxation (12 atoms, 36 k-points, 6 steps): 22 s on 4 vCPUs (Intel Xeon).", "Our DFT code, r²SCAN+rVV10 relaxation (12 atoms, 144 k-points, 2 steps): 9 s on 16 vCPUs (Intel Xeon).", "Our DFT code, r²SCAN+rVV10 single point with band energies (12 atoms, 36 k-points, bands at 47 k-points): 6 s on 16 vCPUs (Intel Xeon).", "Our DFT code, r²SCAN+rVV10 single point with band energies, 2 runs (12 atoms, 36 k-points): 13 s (bands at 24 k-points) and 17 s (bands at 33 k-points) on 4 vCPUs (Intel Xeon).", "Our DFT code, r²SCAN+rVV10+SOC single point with band energies (12 atoms, 36 k-points, bands at 11 k-points): 9 s on 16 vCPUs (Intel Xeon).", "Together these used 13 vCPU-minutes."]}}